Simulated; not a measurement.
{"material": "amorphous Ni₅₀W₃₃B₁₇", "nominal_atomic_percent": {"B": 17.0, "Ni": 50.0, "W": 33.0}, "how_its_cells_were_made": "The learned potential PET-MAD-S 1.6 cooled 6 melts of about 100 atoms (starting temperature 4000 to 4400 K) at 110 to 120 K/ps, with its pressure corrected to DFT's, to 45% of their starting temperature, and then to 300 K in a few ps. VASP, in r²SCAN at one k-point, without spin, then relaxed each glass's atoms and volume at 0 K. So fast a quench leaves more disorder than a real glass has, and the composition may really crystallise or unmix.", "cell": "Number 1 of 6. One cell's values scatter about the glass's.", "atoms_in_the_cell": {"B": 16, "Ni": 48, "W": 32}, "structure": {"method": "A learned potential's quench, relaxed in r²SCAN by VASP.", "cubic_cell_side_angstrom": 10.351, "positions_angstrom": {"B": [[4.26, 7.87, 4.92], [6.55, 6.05, 2.01], [4.4, 4.63, 8.87], [10.28, 7.14, 5.59], [9.82, 8.45, 9.06], [3.99, 1.04, 1.15], [0.67, 4.73, 8.2], [6.49, 1.48, 8.31], [3.46, 4.41, 0.05], [2.35, 5.19, 1.49], [4.07, 2.81, 6.64], [1.32, 6.34, 0.45], [7.18, 6.82, 7.41], [9.16, 9.13, 2.27], [5.41, 0.85, 4.13], [8.95, 2.1, 10.07]], "Ni": [[9.98, 7.52, 3.54], [2.11, 7.27, 2.02], [1.16, 9.23, 2.79], [0.18, 3.46, 6.75], [0.12, 2.18, 0.99], [9.26, 3.94, 8.82], [7.92, 9.21, 0.57], [7.53, 7.83, 2.57], [6.26, 5.53, 4.02], [1.4, 3.12, 2.93], [3.83, 1.99, 3.2], [1.65, 1.38, 6.61], [4.07, 8.75, 8.94], [8.02, 6.21, 0.61], [3.96, 1.11, 5.48], [5.61, 3.27, 7.87], [6.32, 8.74, 8.06], [3.75, 6.48, 0.45], [8.49, 5.66, 2.87], [4.8, 9.28, 6.26], [7.07, 2.65, 9.8], [8.12, 7.51, 9.04], [10.19, 6.26, 9.38], [4.16, 4.83, 6.86], [6.66, 4.98, 6.39], [3.43, 7.29, 6.85], [9.95, 7.66, 1.09], [0.26, 5.4, 1.92], [10.16, 2.4, 4.8], [4.02, 5.82, 4.79], [5.65, 2.07, 1.62], [9.35, 3.28, 2.82], [5.67, 7.05, 6.16], [6.19, 8.68, 4.49], [8.17, 4.02, 4.88], [2.07, 0.77, 1.85], [7.28, 5.16, 8.7], [1.76, 1.0, 4.24], [4.54, 2.52, 9.89], [2.17, 5.39, 3.47], [2.88, 2.84, 1.11], [9.37, 0.9, 6.49], [8.03, 1.33, 1.36], [5.18, 6.49, 8.56], [8.77, 3.99, 0.68], [0.39, 9.91, 8.02], [8.41, 9.52, 4.22], [0.78, 7.63, 7.41]], "W": [[2.49, 0.64, 9.64], [3.61, 9.69, 3.72], [7.53, 1.66, 4.05], [8.29, 0.25, 8.87], [7.92, 2.82, 7.05], [2.49, 6.0, 8.75], [8.01, 6.89, 5.04], [6.19, 9.99, 2.38], [1.63, 8.34, 9.83], [9.97, 0.8, 2.99], [2.53, 9.49, 6.97], [2.64, 3.26, 8.29], [9.22, 5.7, 7.02], [1.67, 5.49, 6.29], [2.03, 7.6, 4.65], [7.04, 3.76, 2.46], [0.25, 1.88, 8.62], [4.29, 4.49, 2.48], [6.79, 0.43, 6.31], [8.64, 8.72, 6.82], [4.41, 0.88, 7.86], [5.69, 0.19, 10.14], [10.33, 5.01, 4.42], [10.29, 10.14, 0.38], [2.52, 3.29, 5.11], [3.69, 9.09, 1.11], [0.45, 9.53, 5.35], [5.98, 7.69, 0.31], [1.07, 4.09, 10.31], [4.81, 7.28, 2.76], [5.49, 3.18, 4.88], [5.79, 4.72, 0.27]]}}, "density": {"method": "The volume that VASP's r²SCAN gave after the learned potential's quench.", "known_error": "Against 31 measured amorphous metals it was 3% high on average, and its root-mean-square error in a change was 9%.", "g_per_cm3": 13.3}, "resistivity": {"method": "Calculated by the Kubo–Greenwood formula, in r²SCAN without spin, by our plane-wave PAW DFT code, at 500 eV on a shifted 3×3×3 mesh. The formula's delta function is broadened to a half-width of 0.1 eV at 1/e of its height. The conductivity is averaged over the axes. The structure is VASP's relaxed one, with no thermal motion, so the temperature enters only by the Fermi function. Spin–orbit coupling, localisation beyond the cell, and a real sample's impurities, voids and surfaces are left out.", "known_error": "It narrowly missed our bar on 93 measured amorphous metals with under 40% of Mn, Fe and Co. It was about 10% low on average, and the root-mean-square error of the logarithm was 26% (32% among films), against 53% for one constant. By a split made afterwards, the 71 that are based on transition metals give 21% against 28%, with 83% of clearly different pairs in the right order, where our bar is 85%. All ten that measure over 300 µΩ cm came out at 0.4 to 0.7 of that. Only one of the 93 held nitrogen, and none was a boride or phosphide of an early transition metal.", "at_300_k_microohm_cm": 148.0, "at_other_broadenings_microohm_cm": {"0.05 eV": 150.0, "0.2 eV": 150.0, "0.4 eV": 146.0}, "notes_on_the_results": {"cautions": ["Among the checked alloys that were calculated at 100 to 200 µΩ cm, one constant did as well as this method (22%), so a small difference from another such alloy may not be real."]}}, "density_of_states": {"method": "Our sums over the same levels, in r²SCAN without spin, by our plane-wave PAW DFT code, each broadened by exp(−x²/s²) with s = 0.15 eV, and counting both spins.", "known_error": "It wasn't checked against measurements. A measured Sommerfeld coefficient is larger than the bare one, by the electrons' coupling to vibrations and spins.", "at_the_fermi_level_per_ev_and_atom": 0.68}, "run_times": ["r²SCAN ground state and Kubo–Greenwood sums in our DFT code (96 atoms): 153 s on 16 vCPUs (AMD EPYC)."]}